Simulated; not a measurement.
{"formula": "NaC6O2Br4", "space_group": "P2_1/c", "property": "phonon spectrum", "method": {"name": "harmonic phonons by finite displacements in r²SCAN+rVV10", "program": "The DFT code for the forces and phonopy 4.13 for the interpolation, with our own scripts for the force constants and sums", "known_error": "In our tests of r²SCAN on magnetic insulators, mostly with a U, the highest optical frequency at Γ, without any longitudinal shift, was typically 1% from the measured one and at worst 35% (17 crystals), and the entropy, which lacks the spins' part, up to 22% too low (4)."}, "notes": ["The force constants are from frozen waves at 8 distinct wavevectors, on a superlattice that is at least 7 Å across.", "Its magnetic state has less symmetry than its space group, as has any distortion that comes with it, which can split modes, and where it makes two kinds of one named point, the softer is listed.", "The sums over the modes are given whether or not the crystal survives to each temperature, and leave out anharmonicity, thermal expansion and the spins' part.", "An instability between the calculated wavevectors could be missed, as could a weak one to a uniform strain.", "The Debye temperature is that of a Debye spectrum with the same mean frequency, and can lie far from the usual one, which rests on the sound waves.", "The dispersion's lines are in the reciprocal axes of the conventional cell, and run from Γ up to the wave that doubles the primitive cell. A point with * is interpolated, which is least sure for the lowest branches, and can make a real mode imaginary. On a superlattice under 10 Å across, a low mode with * can be off by half or more, as one was in our test of HfVGe. The moments make some equivalent directions unlike. Each line is only one of those, and its indices don't say which. Without the LO–TO splitting, its longitudinal modes may be too low at ζ = 0, and any interpolated point is less sure.", "Wavevectors q are in the reciprocal axes of the conventional cell.", "The remaining notes are on the crystal's structure and ground state.", "r²SCAN+rVV10 can choose the wrong magnetic order, or give one to a crystal that really has none."], "caution": "Some of these results are doubtful; see the notes after them.", "values": {"has_imaginary_modes": false, "highest_frequency_cm-1": 1583, "optical_frequencies_at_gamma_cm-1": [29, 30, 35, 37, 45, 49, 51, 55, 56, 58, 60, 83, 84, 112, 118, 131, 132, 134, 137, 152, 156, 162, 162, 182, 184, 195, 196, 203, 203, 217, 220, 242, 242, 307, 308, 312, 314, 351, 353, 364, 365, 400, 400, 512, 512, 526, 527, 623, 630, 695, 696, 697, 698, 738, 738, 782, 782, 886, 886, 968, 969, 1109, 1112, 1184, 1184, 1308, 1309, 1454, 1455, 1527, 1528, 1528, 1528, 1581, 1583], "frequencies_at_zone_boundary_cm-1": {"q = (0, 0, 1/2)": [17, 17, 18, 18, 29, 29, 40, 40, 51, 51, 57, 57, 59, 59, 83, 83, 118, 118, 132, 132, 136, 136, 154, 154, 162, 163, 183, 183, 196, 196, 203, 203, 218, 218, 243, 243, 308, 308, 313, 313, 352, 352, 365, 365, 400, 400, 512, 512, 527, 527, 630, 630, 695, 695, 698, 698, 738, 738, 782, 782, 886, 886, 968, 968, 1110, 1110, 1184, 1184, 1309, 1309, 1455, 1455, 1527, 1527, 1528, 1528, 1582, 1582], "q = (1/2, 0, 0)": [18, 30, 32, 33, 33, 37, 37, 43, 44, 45, 59, 62, 63, 65, 97, 97, 112, 115, 137, 139, 139, 139, 140, 141, 158, 159, 194, 196, 206, 210, 210, 211, 219, 220, 228, 229, 308, 309, 318, 318, 351, 351, 364, 365, 400, 401, 508, 508, 526, 527, 625, 626, 695, 696, 698, 698, 738, 738, 781, 786, 889, 895, 966, 967, 1109, 1120, 1184, 1184, 1306, 1318, 1454, 1455, 1524, 1524, 1557, 1557, 1569, 1574], "q = (1/2, 0, 1/2)": [25, 26, 30, 30, 37, 37, 39, 39, 47, 47, 61, 61, 63, 63, 97, 97, 114, 114, 138, 138, 139, 139, 141, 141, 158, 158, 196, 196, 207, 207, 210, 210, 220, 220, 228, 228, 308, 308, 318, 318, 351, 351, 365, 365, 400, 400, 508, 508, 527, 527, 625, 625, 696, 696, 698, 698, 738, 738, 783, 783, 892, 892, 966, 966, 1115, 1115, 1184, 1184, 1311, 1312, 1455, 1455, 1524, 1524, 1557, 1557, 1572, 1572], "q = (1/2, 1/2, 1/2)": [30, 30, 43, 43, 52, 52, 84, 85, 89, 89, 93, 93, 97, 97, 99, 99, 110, 110, 132, 132, 142, 142, 158, 158, 179, 179, 190, 190, 199, 199, 217, 217, 220, 220, 237, 237, 294, 294, 311, 311, 352, 352, 371, 371, 389, 389, 481, 481, 526, 526, 618, 618, 697, 697, 697, 697, 738, 738, 775, 775, 882, 882, 951, 951, 1109, 1109, 1176, 1176, 1306, 1306, 1456, 1456, 1485, 1485, 1530, 1530, 1538, 1538], "q = (1/2, 1/2, 0)": [30, 30, 43, 43, 52, 52, 84, 85, 89, 89, 93, 93, 97, 97, 99, 99, 110, 110, 132, 132, 142, 142, 158, 158, 179, 179, 190, 190, 199, 199, 217, 217, 220, 220, 237, 237, 294, 294, 311, 311, 352, 352, 371, 371, 389, 389, 481, 481, 526, 526, 618, 618, 696, 696, 698, 698, 738, 738, 775, 775, 882, 882, 951, 951, 1109, 1109, 1176, 1176, 1306, 1306, 1456, 1456, 1485, 1485, 1530, 1530, 1538, 1538], "q = (0, 1/2, 0)": [32, 32, 48, 48, 52, 52, 85, 85, 94, 94, 95, 95, 96, 96, 98, 98, 126, 126, 130, 130, 140, 140, 142, 142, 158, 158, 198, 198, 207, 207, 221, 221, 225, 225, 227, 227, 294, 294, 315, 315, 351, 351, 359, 359, 388, 388, 495, 495, 526, 526, 618, 618, 697, 697, 697, 697, 738, 738, 774, 774, 879, 879, 952, 952, 1108, 1108, 1176, 1176, 1306, 1306, 1456, 1456, 1499, 1499, 1517, 1517, 1541, 1541], "q = (0, 1/2, 1/2)": [32, 32, 48, 48, 52, 52, 85, 85, 94, 94, 94, 94, 97, 97, 98, 98, 126, 126, 130, 130, 141, 141, 141, 141, 158, 158, 198, 198, 207, 207, 221, 221, 225, 225, 227, 227, 294, 294, 315, 315, 351, 351, 359, 359, 388, 388, 495, 495, 526, 526, 618, 618, 697, 697, 697, 697, 738, 738, 774, 774, 879, 879, 952, 952, 1108, 1108, 1176, 1176, 1306, 1306, 1456, 1456, 1499, 1499, 1517, 1517, 1541, 1541]}, "dispersion_cm-1": {"(ζ, 0, 0)": {"ζ = 0": [0, 0, 0, 29, 30, 35, 37, 45, 49, 51, 55, 56, 58, 60, 83, 84, 112, 118, 131, 132, 134, 137, 152, 156, 162, 163, 182, 184, 195, 196, 203, 203, 217, 220, 242, 242, 307, 308, 312, 314, 351, 353, 364, 365, 400, 400, 512, 512, 527, 527, 623, 631, 695, 696, 697, 698, 738, 738, 782, 782, 886, 886, 968, 969, 1109, 1112, 1184, 1184, 1308, 1309, 1454, 1455, 1527, 1528, 1528, 1528, 1581, 1583], "ζ = 1/4*": [17, 19, 27, 31, 36, 42, 42, 45, 47, 50, 51, 51, 60, 62, 90, 90, 114, 115, 135, 135, 137, 140, 149, 149, 154, 156, 195, 195, 196, 197, 205, 208, 218, 220, 237, 237, 308, 308, 314, 316, 352, 352, 364, 365, 400, 400, 509, 511, 526, 527, 625, 629, 695, 696, 697, 698, 738, 738, 781, 784, 887, 891, 967, 968, 1110, 1114, 1184, 1184, 1308, 1313, 1454, 1455, 1523, 1523, 1542, 1543, 1578, 1579], "ζ = 1/2": [18, 30, 32, 33, 33, 37, 37, 43, 44, 45, 59, 62, 63, 65, 97, 97, 112, 115, 137, 139, 139, 139, 140, 141, 158, 159, 194, 196, 206, 210, 210, 211, 219, 220, 228, 229, 308, 309, 318, 318, 351, 351, 364, 365, 400, 401, 508, 508, 526, 527, 625, 626, 695, 696, 698, 698, 738, 738, 781, 786, 889, 895, 966, 967, 1109, 1120, 1184, 1184, 1306, 1318, 1454, 1455, 1524, 1524, 1557, 1557, 1569, 1574]}, "(0, ζ, 0)": {"ζ = 0": [0, 0, 0, 29, 30, 35, 37, 45, 49, 51, 55, 56, 58, 60, 83, 84, 112, 118, 131, 132, 134, 137, 152, 156, 162, 163, 182, 184, 195, 196, 203, 203, 217, 220, 242, 242, 307, 308, 312, 314, 351, 353, 364, 365, 400, 400, 512, 512, 527, 527, 623, 631, 695, 696, 697, 698, 738, 738, 782, 782, 886, 886, 968, 969, 1109, 1112, 1184, 1184, 1308, 1309, 1454, 1455, 1527, 1528, 1528, 1528, 1581, 1583], "ζ = 1/4*": [32, 34, 35, 43, 43, 45, 62, 63, 71, 74, 77, 79, 79, 80, 103, 107, 117, 117, 131, 132, 136, 137, 147, 148, 157, 159, 186, 187, 197, 197, 213, 214, 219, 222, 240, 240, 300, 302, 313, 313, 351, 351, 362, 362, 394, 394, 504, 504, 526, 527, 620, 625, 696, 696, 697, 698, 738, 738, 778, 778, 882, 883, 960, 961, 1108, 1110, 1180, 1180, 1307, 1307, 1454, 1455, 1512, 1512, 1527, 1527, 1559, 1560], "ζ = 1/2": [32, 32, 48, 48, 52, 52, 85, 85, 94, 94, 95, 95, 96, 96, 98, 98, 126, 126, 130, 130, 140, 140, 142, 142, 158, 158, 198, 198, 207, 207, 221, 221, 225, 225, 227, 227, 294, 294, 315, 315, 351, 351, 359, 359, 388, 388, 495, 495, 526, 526, 618, 618, 697, 697, 697, 697, 738, 738, 774, 774, 879, 879, 952, 952, 1108, 1108, 1176, 1176, 1306, 1306, 1456, 1456, 1499, 1499, 1517, 1517, 1541, 1541]}, "(0, 0, ζ)": {"ζ = 0": [0, 0, 0, 29, 30, 35, 37, 45, 49, 51, 55, 56, 58, 60, 83, 84, 112, 118, 131, 132, 134, 137, 152, 156, 162, 163, 182, 184, 195, 196, 203, 203, 217, 220, 242, 242, 307, 308, 312, 314, 351, 353, 364, 365, 400, 400, 512, 512, 527, 527, 623, 631, 695, 696, 697, 698, 738, 738, 782, 782, 886, 886, 968, 969, 1109, 1112, 1184, 1184, 1308, 1309, 1454, 1455, 1527, 1528, 1528, 1528, 1581, 1583], "ζ = 1/4*": [9, 9, 14, 25, 26, 38, 39, 40, 50, 51, 56, 57, 58, 59, 83, 84, 115, 119, 131, 132, 135, 137, 152, 155, 162, 163, 182, 184, 196, 196, 203, 203, 217, 220, 242, 243, 307, 308, 312, 314, 352, 353, 364, 365, 400, 400, 512, 512, 527, 527, 626, 631, 695, 696, 697, 698, 738, 738, 782, 782, 886, 886, 968, 969, 1109, 1111, 1184, 1184, 1308, 1309, 1454, 1455, 1527, 1528, 1528, 1528, 1582, 1583], "ζ = 1/2": [17, 17, 18, 18, 29, 29, 40, 40, 51, 51, 57, 57, 59, 59, 83, 83, 118, 118, 132, 132, 136, 136, 154, 154, 162, 163, 183, 183, 196, 196, 203, 203, 218, 218, 243, 243, 308, 308, 313, 313, 352, 352, 365, 365, 400, 400, 512, 512, 527, 527, 630, 630, 695, 695, 698, 698, 738, 738, 782, 782, 886, 886, 968, 968, 1110, 1110, 1184, 1184, 1309, 1309, 1455, 1455, 1527, 1527, 1528, 1528, 1582, 1582]}}, "density_of_states": {"bin_width_cm-1": 100, "percent_of_modes": [19, 19, 10, 11, 1, 4, 8, 5, 3, 3, 0, 5, 0, 3, 3, 7]}, "mean_frequency_cm-1": 514, "mean_frequency_by_element_cm-1": {"Na": 166, "C": 834, "O": 491, "Br": 132}, "debye_temperature_of_the_mean_frequency_K": 986, "widest_gap_cm-1": 138, "branch_groups": [{"branches": 36, "range_cm-1": [0, 243], "kinetic_energy_percent": {"Br": 62, "Na": 16, "O": 11, "C": 10}}, {"branches": 4, "range_cm-1": [293, 318], "kinetic_energy_percent": {"C": 57, "O": 35}}, {"branches": 2, "range_cm-1": [350, 353], "kinetic_energy_percent": {"O": 51, "Br": 27, "C": 21}}, {"branches": 2, "range_cm-1": [359, 371], "kinetic_energy_percent": {"O": 50, "C": 24, "Br": 23}}, {"branches": 2, "range_cm-1": [388, 401], "kinetic_energy_percent": {"C": 84, "O": 15}}, {"branches": 2, "range_cm-1": [481, 512], "kinetic_energy_percent": {"O": 55, "C": 43}}, {"branches": 2, "range_cm-1": [526, 527], "kinetic_energy_percent": {"C": 99}}, {"branches": 2, "range_cm-1": [617, 631], "kinetic_energy_percent": {"C": 74, "O": 16, "Br": 10}}, {"branches": 4, "range_cm-1": [695, 699], "kinetic_energy_percent": {"C": 86, "O": 13}}, {"branches": 2, "range_cm-1": [738, 738], "kinetic_energy_percent": {"C": 96}}, {"branches": 2, "range_cm-1": [774, 786], "kinetic_energy_percent": {"C": 95}}, {"branches": 2, "range_cm-1": [879, 895], "kinetic_energy_percent": {"C": 73, "O": 26}}, {"branches": 2, "range_cm-1": [951, 969], "kinetic_energy_percent": {"C": 89}}, {"branches": 2, "range_cm-1": [1107, 1120], "kinetic_energy_percent": {"C": 95}}, {"branches": 2, "range_cm-1": [1176, 1184], "kinetic_energy_percent": {"C": 99}}, {"branches": 2, "range_cm-1": [1305, 1318], "kinetic_energy_percent": {"C": 100}}, {"branches": 2, "range_cm-1": [1454, 1456], "kinetic_energy_percent": {"C": 99}}, {"branches": 6, "range_cm-1": [1485, 1583], "kinetic_energy_percent": {"C": 78, "O": 22}}], "zero_point_energy_meV_per_atom": 95.6, "vibrational_free_energy_meV_per_atom": {"50 K": 95, "100 K": 92, "200 K": 78, "298 K": 59, "600 K": -34, "1000 K": -206}, "vibrational_entropy_J_per_K_mol_atoms": {"50 K": 3.6, "100 K": 8.6, "200 K": 16.5, "298 K": 22.5, "600 K": 35.6, "1000 K": 46.9}, "isochoric_heat_capacity_J_per_K_mol_atoms": {"50 K": 5.1, "100 K": 9.2, "200 K": 13.7, "298 K": 16.3, "600 K": 20.9, "1000 K": 23.1}, "isochoric_specific_heat_at_298_K_J_per_g_K": 0.475, "mean_on_site_force_constant_N_per_m": {"Na": 44, "C": 638, "O": 398, "Br": 142}, "rms_displacement_along_one_axis_at_298_K_Å": {"Na": 0.176, "C": 0.131, "O": 0.155, "Br": 0.157}, "rms_displacement_along_one_axis_at_0_K_Å": {"Na": 0.075, "C": 0.058, "O": 0.068, "Br": 0.052}, "rms_displacement_by_axis_at_298_K_Å": {"Na": {"a": 0.128, "b": 0.142, "c": 0.231}, "C": {"a": 0.111, "b": 0.142, "c": 0.131}, "O": {"a": 0.104, "b": 0.17, "c": 0.174}, "Br": {"a": 0.162, "b": 0.155, "c": 0.155}}}, "structure": {"cell": {"a": 8.131, "b": 3.673, "c": 16.388, "beta": 111.8}, "sites": [["Na", "2a", 0, 0, 0], ["C", "4e", 0.3118, 0.0057, 0.4835], ["C", "4e", 0.3796, 0.6337, 0.9194], ["C", "4e", 0.4429, 0.1415, 0.5646], ["O", "4e", 0.1492, 0.0063, 0.4699], ["Br", "4e", 0.2072, 0.706, 0.3131], ["Br", "4e", 0.3537, 0.183, 0.1479]], "relaxed_in": "r²SCAN+rVV10", "starting_structure": "a measured one from the Crystallography Open Database"}, "ground_state": {"method": "r²SCAN+rVV10", "program": "dft", "energy_above_hull_meV_per_atom": 324, "magnetic_order": "antiferromagnetic"}, "notes_on_the_results": {"notes": ["No Born charges could be had, so the LO–TO splitting is left out near Γ, and the top of each band of modes may be too low. So may the highest frequency, and any gap between the bands may be too wide or not be real.", "The zone's boundary is listed only where a wave doubles the cell. The softest mode there has 73% of its kinetic energy on Br and 15% on C, and moves the atoms mostly along b.", "The displacements are rough, since they rest on long waves that slide layers, chains or molecules past one another.", "The forces are those of its calculated antiferromagnetic order at 0 K.", "The remaining notes are on the crystal's structure and ground state.", "Where a spin is spread over several atoms, as here, the gap in r²SCAN+rVV10 was typically about half of HSE06's in our tests."]}, "run_times": {"this_property": ["r²SCAN+rVV10 single point, 367 runs (spin-polarised): from 90 s (52 atoms, 64 k-points) to 5.8 min (104 atoms, 32 k-points) on 16 vCPUs (AMD EPYC), summing to 20 h.", "PBEsol single point, 3 runs: from 9 s (26 atoms, 80 k-points) to 18 s (52 atoms, 15 k-points, spin-polarised) on 16 vCPUs (AMD EPYC), summing to 39 s.", "PBEsol relaxation, 3 runs (52 atoms): from 19 s (50 k-points, 2 steps) to 41 s (50 k-points, 6 steps) on 16 vCPUs (AMD EPYC), summing to 1.7 min.", "PBEsol single point with band energies (26 atoms, 108 k-points, bands at 148 k-points): 17 s on 16 vCPUs (AMD EPYC).", "phonopy, phonon spectrum and thermal properties from given force constants (26 atoms): 4 s on 4 vCPUs (AMD EPYC).", "phonopy, phonon density of states from given force constants (26 atoms): 3 s on 4 vCPUs (AMD EPYC).", "phonopy, phonon dispersion from given force constants (26 atoms): 2 s on 4 vCPUs (AMD EPYC).", "Together these used 315 vCPU-hours."]}}